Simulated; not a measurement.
{"material": "amorphous SiO₂/largely crystalline HfO₂ with an oxide layer of 75% Al and 25% B", "family": "dipole layers between amorphous silica and largely crystalline hafnia", "design": {"dopant": "Al", "codopant": "B", "share": 25}, "added_cations_1e14_per_cm2": {"Al": 5.44, "B": 1.81}, "method": "Learned potentials made this structure. NEP89 quenched the two films, and PET-MAD relaxed them, and then, with every mass set to 25 u, melted the middle of the stack at 5000 K, held it at 3200 K for 4.5 ps, cooled it to 1400 K in 9 ps and then to 100 K, and relaxed it. r²SCAN at 500 eV (PAW, Γ point, dipole correction) then relaxed it for up to 12 steps, towards 0.12 eV/Å. Atoms tagged 0 stayed where the potentials put them, and those tagged 2 moved as one body. The undoped stacks' and crystalline oxides' values were calculated beforehand in the DFT code, with the same PAW files. A threshold shift is the vacuum step of a blank, which is the same stack with a layer of HfO₂, less this stack's.", "check_against_measurements": "This method missed its check: for six elements, differences between mean shifts were 0.32 V off, where 0.25 was allowed and predicting no change gives 0.44. That supports a large change's direction, and not its size. The other quantities are unchecked. Measured with Al alone, in other stacks: +40 mV for each 10¹⁴/cm² (Suarez-Segovia et al., IEEE Electron Device Letters), and +0.12 V for 0.56 nm of its oxide (Zheng et al., IEEE Transactions on Electron Devices, 2022). No measured shift was compared for B.", "limits": "There is no silicon channel, gate metal or fixed charge, and the layer was put at the interface by hand. The potentials have no explicit long-range electrostatics. PET-MAD's energies favour large dipoles more than r²SCAN's do, so it probably exaggerates differences between layers. The slab's free faces can set its gap. The melt's height is fixed by an assumed volume for each oxide, which the added thickness mostly repeats.", "note": "This is one small glass. Its step scatters from glass to glass by 0.6 to 1.2 V, depending on the layer, so only the mean of many is a prediction. A state's shares are as the DFT code divides it among the atoms, and another division would give other shares.", "zero_of_the_shifts": "The blank only adds HfO₂ to HfO₂, which should shift nothing, yet its vacuum step lies 0.26 ± 0.05 V from that of the stack with no layer, for an unknown cause. So the zero of these shifts is unsure by about that much, and those from the blank were mostly more negative than the measured ones.", "threshold_shift_of_all_cells_V": {"mean": 0.13, "standard_error": 0.077, "cells": 128, "mean_from_the_stack_with_no_layer": 0.394}, "r2SCAN": {"vacuum_step_hafnia_less_silica_eV": -0.581, "slab_gap_eV": 4.151, "highest_filled_state_shares": {"Si": 0.03, "O": 0.96, "Hf": 0.0, "Al": 0.01, "B": 0.0}, "lowest_empty_state_shares": {"Si": 0.0, "O": 0.43, "Hf": 0.55, "Al": 0.01, "B": 0.0}, "threshold_shift_V": 0.184, "largest_force_left_eV_per_angstrom": 0.104, "dopants": {"Al": {"effective_coordination_number": 3.99, "oxygen_bond_angstrom": 1.787, "share_of_its_oxygens_on_Si": 0.77, "share_of_its_oxygens_on_Hf": 0.27}, "B": {"effective_coordination_number": 2.95, "oxygen_bond_angstrom": 1.367, "share_of_its_oxygens_on_Si": 0.17, "share_of_its_oxygens_on_Hf": 0.83}}, "Si_O_Si_bridges": 36, "oxygens_on_one_Si": 24, "O_O_bonds": 0}, "structure_from_the_learned_potentials": {"cell_angstrom": [10.5, 10.5, 30.0], "elements": "Si O O Si Si Si Si O O Si Si O Si O O O O O O Si O O Si O O O O Si O Si O Si O O O O O O Si O O O Si O Si O Si Si O Si O Si Si O O Si O O O O O O O Si O Si O O O O O O O O O O Hf O O O O O O Hf Hf O Hf Hf Hf Hf O Hf O O Hf Hf Hf O O O O O O Hf Hf O O O O O O O Hf O O Hf O O O O O Hf O Hf O O O O O O O Hf O Hf O Hf Hf O O O Hf O Hf Hf O O O O O O Al Al O B B Al O Al Al O O O Al O", "tags": "11100111110010101000110110011010100010101011100001110010100110110111010111121121121111111211121121112122112111212211122121112212122112112111221111111111111111111111", "positions_angstrom": [[9.799, 7.348, 16.177], [4.268, 6.271, 12.867], [4.818, 0.986, 12.017], [3.596, 3.694, 6.856], [5.059, 10.08, 8.676], [1.322, 2.908, 13.232], [8.33, 9.975, 13.614], [8.17, 9.988, 11.956], [8.843, 0.956, 13.942], [3.982, 10.186, 11.455], [6.963, 6.134, 8.443], [6.933, 4.547, 8.734], [9.513, 9.683, 11.139], [4.485, 0.013, 5.465], [7.998, 3.214, 15.347], [4.47, 0.942, 7.979], [8.788, 4.117, 13.337], [0.477, 1.61, 8.122], [4.698, 9.013, 7.528], [1.615, 8.083, 7.314], [7.791, 0.915, 16.654], [9.904, 6.023, 9.597], [4.222, 6.594, 6.808], [0.285, 5.078, 11.918], [8.594, 3.832, 10.732], [10.227, 4.294, 7.465], [6.672, 10.283, 8.842], [3.461, 7.609, 13.297], [5.093, 3.65, 12.739], [5.058, 1.201, 6.462], [6.97, 9.616, 14.422], [3.952, 9.093, 6.064], [10.126, 0.247, 10.035], [4.401, 7.62, 5.528], [2.312, 8.982, 6.105], [0.42, 6.954, 7.242], [9.378, 8.78, 13.957], [8.428, 6.353, 7.74], [3.006, 4.005, 9.738], [5.656, 6.439, 7.551], [0.321, 9.738, 12.15], [4.059, 3.789, 8.403], [4.916, 2.563, 11.547], [6.185, 2.734, 10.56], [7.426, 3.341, 9.722], [4.502, 2.638, 6.012], [7.608, 0.792, 7.943], [0.862, 3.185, 7.94], [8.03, 2.126, 8.814], [8.725, 6.893, 10.365], [8.578, 8.368, 16.71], [9.239, 4.763, 11.915], [9.959, 5.845, 7.981], [2.048, 3.235, 6.839], [9.388, 8.346, 10.311], [10.395, 0.1, 8.376], [7.192, 6.996, 9.787], [1.39, 3.783, 9.366], [3.802, 5.15, 6.207], [4.644, 9.562, 10.121], [2.928, 5.372, 10.585], [8.996, 0.065, 7.514], [6.746, 3.072, 17.648], [5.086, 5.012, 13.636], [0.916, 9.347, 8.115], [7.018, 2.286, 16.233], [7.262, 6.406, 18.984], [3.964, 8.985, 12.599], [6.688, 1.162, 6.627], [1.852, 7.28, 12.901], [2.917, 7.122, 7.723], [8.534, 6.243, 11.819], [3.8, 10.178, 20.505], [3.88, 2.505, 20.352], [1.324, 3.423, 19.574], [6.763, 0.27, 24.535], [3.565, 6.014, 16.411], [2.102, 4.936, 17.029], [8.693, 6.046, 22.895], [9.418, 9.834, 19.535], [2.356, 10.093, 18.023], [9.957, 4.006, 22.153], [4.256, 4.843, 15.024], [8.939, 0.915, 18.384], [6.59, 9.206, 16.28], [0.69, 8.081, 15.616], [2.544, 9.114, 16.222], [5.303, 6.504, 19.887], [0.054, 2.39, 21.136], [5.291, 5.846, 23.404], [0.218, 1.284, 17.69], [5.656, 2.296, 21.527], [6.895, 8.457, 20.509], [3.604, 9.438, 23.363], [5.777, 9.985, 19.827], [10.334, 5.957, 21.6], [7.63, 7.624, 22.189], [7.384, 5.378, 16.682], [3.714, 2.118, 17.658], [9.004, 2.352, 19.741], [6.675, 4.848, 24.378], [0.399, 2.858, 14.54], [0.395, 7.547, 22.659], [5.523, 9.889, 23.344], [0.49, 4.907, 18.2], [9.206, 7.545, 20.748], [7.437, 2.713, 22.445], [6.201, 6.169, 21.641], [0.475, 2.343, 11.937], [3.745, 7.451, 21.051], [2.015, 2.509, 22.279], [10.114, 6.819, 17.746], [2.767, 0.581, 22.107], [6.089, 7.917, 23.515], [7.142, 9.652, 18.282], [8.459, 8.072, 18.879], [3.909, 4.991, 19.705], [6.408, 0.302, 21.727], [4.649, 4.133, 22.381], [9.546, 3.922, 17.494], [3.537, 6.578, 23.907], [2.942, 4.082, 21.349], [5.938, 1.486, 19.559], [2.863, 8.612, 19.414], [8.572, 9.304, 22.806], [9.916, 0.838, 22.25], [2.674, 0.862, 15.579], [8.928, 2.433, 24.484], [6.431, 4.011, 20.019], [1.864, 5.672, 21.872], [4.484, 1.324, 22.931], [1.912, 1.52, 18.612], [2.778, 7.614, 17.541], [8.205, 0.962, 23.365], [3.457, 7.661, 14.963], [10.289, 9.279, 21.476], [8.329, 4.089, 23.58], [9.677, 5.175, 19.781], [1.331, 0.833, 20.378], [4.654, 9.943, 16.419], [2.487, 7.705, 22.662], [1.482, 9.636, 22.411], [8.006, 4.464, 18.708], [4.963, 3.345, 18.783], [5.613, 1.958, 15.551], [6.56, 5.479, 14.023], [2.33, 4.126, 13.121], [2.541, 0.114, 10.923], [1.179, 8.176, 20.244], [1.85, 9.734, 14.254], [8.016, 5.06, 14.88], [1.945, 5.484, 12.05], [3.544, 2.823, 10.724], [2.215, 0.548, 14.342], [6.255, 6.074, 16.894], [9.225, 2.597, 14.186], [4.89, 8.276, 18.942], [0.586, 8.577, 13.669], [4.264, 1.186, 16.254], [5.178, 5.466, 17.651], [9.365, 6.184, 15.175], [5.916, 7.292, 16.379], [1.146, 0.774, 11.609], [2.174, 1.38, 13.286]]}, "structure_after_r2SCAN": {"cell_angstrom": [10.5, 10.5, 30.0], "elements": "Si O O Si Si Si Si O O Si Si O Si O O O O O O Si O O Si O O O O Si O Si O Si O O O O O O Si O O O Si O Si O Si Si O Si O Si Si O O Si O O O O O O O Si O Si O O O O O O O O O O Hf O O O O O O Hf Hf O Hf Hf Hf Hf O Hf O O Hf Hf Hf O O O O O O Hf Hf O O O O O O O Hf O O Hf O O O O O Hf O Hf O O O O O O O Hf O Hf O Hf Hf O O O Hf O Hf Hf O O O O O O Al Al O B B Al O Al Al O O O Al O", "tags": "11100111110010101000110110011010100010101011100001110010100110110111010111121121121111111211121121112122112111212211122121112212122112112111221111111111111111111111", "positions_angstrom": [[9.843, 7.203, 16.221], [4.353, 6.229, 12.882], [4.821, 0.954, 12.018], [3.596, 3.694, 6.856], [5.059, 10.08, 8.676], [1.335, 2.839, 13.253], [8.382, 9.884, 13.656], [8.204, 9.961, 12.002], [8.929, 0.845, 14.023], [3.995, 10.142, 11.464], [6.963, 6.134, 8.443], [6.933, 4.547, 8.734], [9.529, 9.644, 11.155], [4.485, 0.013, 5.465], [8.031, 3.078, 15.388], [4.47, 0.942, 7.979], [8.803, 4.02, 13.36], [0.477, 1.61, 8.122], [4.698, 9.013, 7.528], [1.615, 8.083, 7.314], [7.779, 0.748, 16.698], [9.902, 5.997, 9.602], [4.222, 6.594, 6.808], [0.278, 5.015, 11.93], [8.569, 3.804, 10.748], [10.227, 4.294, 7.465], [6.672, 10.283, 8.842], [3.51, 7.541, 13.312], [5.113, 3.595, 12.744], [5.058, 1.201, 6.462], [7.03, 9.513, 14.476], [3.952, 9.093, 6.064], [10.128, 0.207, 10.041], [4.401, 7.62, 5.528], [2.312, 8.982, 6.105], [0.42, 6.954, 7.242], [9.412, 8.669, 13.961], [8.428, 6.353, 7.74], [3.009, 3.99, 9.74], [5.656, 6.439, 7.551], [0.344, 9.666, 12.159], [4.059, 3.789, 8.403], [4.916, 2.529, 11.54], [6.169, 2.711, 10.537], [7.413, 3.333, 9.718], [4.502, 2.638, 6.012], [7.608, 0.792, 7.943], [0.862, 3.185, 7.94], [8.03, 2.126, 8.814], [8.723, 6.848, 10.389], [8.636, 8.236, 16.755], [9.23, 4.703, 11.943], [9.959, 5.845, 7.981], [2.048, 3.235, 6.839], [9.373, 8.306, 10.342], [10.395, 0.1, 8.376], [7.194, 6.964, 9.805], [1.39, 3.783, 9.366], [3.802, 5.15, 6.207], [4.652, 9.54, 10.118], [2.932, 5.35, 10.601], [8.996, 0.065, 7.514], [6.777, 2.911, 17.688], [5.124, 4.948, 13.651], [0.916, 9.347, 8.115], [7.045, 2.14, 16.266], [7.3, 6.239, 19.03], [3.972, 8.936, 12.61], [6.688, 1.162, 6.627], [1.901, 7.192, 12.92], [2.917, 7.122, 7.723], [8.542, 6.191, 11.843], [3.825, 9.981, 20.55], [3.925, 2.318, 20.407], [1.345, 3.225, 19.621], [6.79, 0.058, 24.588], [3.602, 5.885, 16.458], [2.158, 4.791, 17.099], [8.72, 5.835, 22.948], [9.432, 9.64, 19.62], [2.399, 9.931, 18.068], [9.984, 3.794, 22.206], [4.267, 4.771, 15.022], [8.92, 0.703, 18.454], [6.646, 9.074, 16.328], [0.72, 7.944, 15.646], [2.586, 8.994, 16.248], [5.343, 6.325, 19.944], [0.083, 2.18, 21.19], [5.318, 5.635, 23.457], [0.208, 1.052, 17.769], [5.682, 2.091, 21.582], [6.889, 8.242, 20.574], [3.631, 9.226, 23.416], [5.805, 9.785, 19.878], [10.359, 5.75, 21.661], [7.657, 7.413, 22.241], [7.416, 5.23, 16.727], [3.731, 1.956, 17.714], [9.03, 2.128, 19.805], [6.703, 4.636, 24.431], [0.426, 2.803, 14.57], [0.423, 7.336, 22.711], [5.55, 9.677, 23.397], [0.525, 4.722, 18.253], [9.229, 7.337, 20.808], [7.464, 2.501, 22.498], [6.229, 5.954, 21.698], [0.481, 2.27, 11.964], [3.771, 7.261, 21.095], [2.042, 2.298, 22.332], [10.144, 6.652, 17.788], [2.795, 0.37, 22.16], [6.116, 7.705, 23.568], [7.191, 9.468, 18.344], [8.518, 7.874, 18.925], [3.948, 4.801, 19.772], [6.436, 0.09, 21.78], [4.676, 3.922, 22.434], [9.589, 3.74, 17.549], [3.564, 6.366, 23.959], [2.97, 3.876, 21.41], [5.982, 1.286, 19.607], [2.884, 8.427, 19.448], [8.599, 9.092, 22.859], [9.943, 0.626, 22.303], [2.739, 0.752, 15.594], [8.955, 2.222, 24.537], [6.465, 3.836, 20.049], [1.891, 5.461, 21.925], [4.511, 1.112, 22.984], [1.918, 1.334, 18.655], [2.802, 7.482, 17.552], [8.232, 0.75, 23.418], [3.504, 7.581, 14.976], [10.311, 9.072, 21.546], [8.357, 3.877, 23.632], [9.709, 4.996, 19.823], [1.38, 0.645, 20.427], [4.706, 9.814, 16.473], [2.514, 7.494, 22.715], [1.509, 9.425, 22.464], [8.029, 4.305, 18.746], [4.989, 3.169, 18.836], [5.632, 1.852, 15.58], [6.599, 5.37, 14.07], [2.34, 4.057, 13.109], [2.553, 0.074, 10.941], [1.208, 7.959, 20.285], [1.832, 9.65, 14.306], [8.041, 4.934, 14.937], [1.935, 5.419, 12.055], [3.54, 2.802, 10.724], [2.225, 0.456, 14.376], [6.29, 5.932, 16.944], [9.26, 2.504, 14.211], [4.907, 8.094, 18.984], [0.616, 8.474, 13.695], [4.31, 1.051, 16.307], [5.207, 5.32, 17.691], [9.399, 6.044, 15.218], [5.96, 7.155, 16.434], [1.158, 0.704, 11.643], [2.164, 1.295, 13.324]]}, "run_times": ["melt and quench of 2 cells with the learned potential PET-MAD, 64 runs (164 atoms): 2,180 to 7,327 s each on 4 vCPUs (AMD EPYC, Intel Xeon).", "r²SCAN relaxation, 128 runs (164 atoms): 112 to 1,046 s each on 16 vCPUs (AMD EPYC, Intel Xeon).", "HSE06 single point, 4 runs (164 atoms): 366 to 703 s each on 16 vCPUs (AMD EPYC)."]}